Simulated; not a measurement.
{"formula": "Nb2V4Co3N3", "space_group": "C2/c", "property": "relaxed structure and formation energy", "method": {"name": "r²SCAN", "program": "dft", "known_error": "On magnetic metals in our tests, it missed measured formation enthalpies by 0.08 eV per atom and volumes by 2% on average. Its competing phases and elements may have used any of our builds. Put on one zero, their energies agreed within 0.13 meV per atom in nine of ten, but about one magnetic run in fifty ended in another state."}, "notes": ["A learned potential took the relaxation's first steps, and DFT finished it. No distortion of lower symmetry was looked for, except any that an order of spins or orbitals brings, so the crystal may be unstable against one.", "The hull is built from a list of measured and predicted phases of these elements, in the same method. Most of those were relaxed by a learned potential and then loosely by DFT, which in a few left the potential's cell as it was.", "In our tests the cohesive energies of 22 transition metals missed by 0.4 eV per atom on average, and a compound carries its elements' errors in proportion.", "The states at the Fermi level are averaged over about 0.1 eV.", "A label such as V1 counts that element's sites, in the structure's order.", "Our list of phases has no other structure of this formula, so none was compared.", "r²SCAN can give a metal moments that are too large, or that the real one lacks, and can choose the wrong order.", "r²SCAN puts the magnetic metals Cr, Fe and Co too low in energy beside many of their compounds, so this crystal's energy above the hull may be too high."], "structure": {"cell": {"a": 8.649, "b": 4.974, "c": 12.746, "beta": 103.24}, "sites": [["Nb", "8f", 0.0387, 0.0828, 0.8735], ["V", "8f", 0.1107, 0.4084, 0.0846], ["V", "8f", 0.2254, 0.4182, 0.4153], ["Co", "4e", 0, 0.4052, 0.25], ["Co", "8f", 0.2446, 0.3298, 0.749], ["N", "4c", 0.25, 0.25, 0], ["N", "8f", 0.0811, 0.2432, 0.5001]], "relaxed_in": "r²SCAN", "before_relaxation": {"source": "a calculated one from the Open Quantum Materials Database", "space_group": "C2/c", "cell": {"a": 8.629, "b": 4.959, "c": 12.708, "beta": 103.1}, "sites": [["Nb", "8f", 0.0389, 0.083, 0.8698], ["V", "8f", 0.1106, 0.4091, 0.0865], ["V", "8f", 0.2249, 0.4181, 0.4139], ["Co", "4e", 0, 0.3981, 0.25], ["Co", "8f", 0.2429, 0.331, 0.7491], ["N", "4c", 0.25, 0.25, 0], ["N", "8f", 0.0806, 0.242, 0.5002]]}}, "values": {"formation_energy_eV_per_atom": -0.732, "energy_above_hull_meV_per_atom": 78, "cohesive_energy_eV_per_atom": 5.74, "band_gap_eV": 0.0, "states_at_fermi_level_per_eV_per_atom": 0.67, "unenhanced_sommerfeld_coefficient_mJ_per_K2_per_mol_of_atoms": 1.58, "density_g_per_cm3": 7.57, "volume_Å3_per_atom": 11.12, "magnetic_order": "ferromagnetic", "kind_of_order_is_decided_in_this_method": true, "net_moment_μB_per_formula_unit": 5.21, "dimensions_of_bonding": 3, "is_polar": false, "nearest_neighbours_Å": {"V–N": 1.94, "Nb–N": 2.25, "Co–Co": 2.49}, "neighbours": {"Nb": "3 N (1 at 2.25, 1 at 2.26 and 1 at 2.30 Å), 6 Co at 2.86 to 2.98 Å, 8 V at 2.87 to 3.09 Å and 2 Nb at 3.07 and 3.54 Å", "V1 and V2": "3 N at 1.94 to 2.03 Å, 3 Co at 2.49 to 2.52 Å, 5 V at 2.69 to 2.91 Å and 4 Nb at 2.87 to 3.09 Å", "Co1 and Co2": "4 Co at 2.49 to 2.50 Å, 4 V at 2.49 to 2.52 Å and 4 Nb at 2.86 to 2.98 Å", "N1": "4 V at 1.96 Å and 2 Nb at 2.30 Å [NV₄Nb₂ octahedron]", "N2": "4 V (2 at 1.94, 1 at 2.02 and 1 at 2.03 Å) and 2 Nb at 2.25 and 2.26 Å [NV₄Nb₂ octahedron, angles 84 to 103°]"}, "lowest_mixture_of_other_formulas": [{"formula": "V2N", "space_group": "P-31m", "share_of_atoms": 0.5, "formation_energy_eV_per_atom": -1.094, "structure_is_from": "the Materials Project"}, {"formula": "Nb2N", "space_group": "P-31m", "share_of_atoms": 0.25, "formation_energy_eV_per_atom": -1.052, "structure_is_from": "the Materials Project"}, {"formula": "Co", "share_of_atoms": 0.25}], "energy_above_that_mixture_meV_per_atom": 78}, "notes_on_the_results": {"notes": ["Through its 3 N, Nb shares edges with 1 Nb and 2 V, and corners with 1 Nb (Nb–N–Nb 180°) and 8 V. Through its 3 N, each V shares edges with 1 Nb and 2 V, and corners with 4 Nb and 5 V (V–N–V 92 to 180°). That count leaves out Co.", "The formation energy is relative to bcc Nb, bcc V, ferromagnetic fcc Co (lower in r²SCAN than its usual form) and N₂ molecules."]}, "run_times": {"relaxation_and_ground_state": ["The learned potential PET-OMat, first guess at the structure, which DFT may not use (24 atoms): 10 s on 4 vCPUs (Intel Xeon).", "r²SCAN single point (24 atoms, 36 k-points, spin-polarised): 38 s on 4 vCPUs (Intel Xeon).", "r²SCAN single point, 21 runs: from 13 s (24 atoms, 192 k-points, light settings) to 3.8 min (24 atoms, 400 k-points, spin-polarised) on 16 vCPUs, summing to 31 min.", "r²SCAN relaxation, 6 runs: from 40 s (24 atoms, 192 k-points, 6 steps) to 6.7 min (48 atoms, 200 k-points, spin-polarised, 5 steps) on 16 vCPUs (Intel Xeon), summing to 19 min.", "r²SCAN single point with band energies (24 atoms, 400 k-points, bands at 265 k-points, spin-polarised): 2.7 min on 16 vCPUs (Intel Xeon).", "Together these used 14 vCPU-hours."]}}